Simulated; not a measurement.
{"formula": "C26H34N4", "space_group": "P-1", "property": "relaxed structure and formation energy", "method": {"name": "r²SCAN+rVV10", "program": "dft", "known_error": "On molecular and organic crystals with hydrogen in our tests, none with a Hubbard U, it put 14 formation energies 0.1 eV per atom below their measured enthalpies, and made volumes 5% too small, on average. Its competing phases and elements may have used any of our builds. Put on one zero, their energies agreed within 0.13 meV per atom in nine of ten, but about one magnetic run in fifty ended in another state."}, "notes": ["The hull is built from a list of measured and predicted phases of these elements, in the same method. Most of those were relaxed by a learned potential and then loosely by DFT, which in a few left the potential's cell as it was.", "The formation energy leaves out zero-point energy, which matters with so much hydrogen.", "The cohesive energy is relative to free atoms, and not to free molecules.", "An organic compound can lie far above the hull and still keep, since its bonds change only over high barriers.", "The groups are judged by their atoms' distances, and leave out bonds to metals.", "A label such as C1 counts that element's sites, in the structure's order.", "The formation energy is relative to graphite, H₂ molecules and N₂ molecules.", "Our list of phases has no other structure of this formula, so none was compared."], "caution": "Some of these results are doubtful; see the notes after them.", "values": {"formation_energy_eV_per_atom": -0.058, "energy_above_hull_meV_per_atom": 144, "cohesive_energy_eV_per_atom": 4.73, "band_gap_eV": 1.77, "gap_is_direct": true, "least_direct_gap_eV": 1.77, "density_g_per_cm3": 1.33, "volume_Å3_per_atom": 7.85, "magnetic_order": "none", "covalent_groups_of_non_metals_per_formula_unit": {"C26H34N4": 1}, "dimensions_of_bonding": 0, "is_polar": false, "nearest_neighbours_Å": {"C–H": 1.08, "C–C": 1.37, "C–N": 1.45}, "neighbours": {"C1, C2, C4, C6 and C8": "2 H at 1.09 to 1.11 Å (105 to 108° apart), 1 N at 1.46 to 1.47 Å and 1 C at 1.51 Å (N–C–C 111 to 114°)", "C3, C5 and C7": "3 C at 1.41 to 1.51 Å", "C9, C11, C12 and C13": "1 H at 1.08 to 1.09 Å and 2 C at 1.37 to 1.43 Å (C–C–C 120 to 122°)", "C10": "3 H (2 at 1.09 and 1 at 1.11 Å) and 1 N at 1.45 Å", "H1, H2, H3, H4, H5, H6, H7, H8, H9, H10, H11, H12, H13, H14, H15, H16 and H17": "1 C at 1.08 to 1.11 Å", "N1 and N2": "3 C at 1.45 to 1.47 Å"}, "lowest_mixture_of_other_formulas": [{"formula": "CH4", "space_group": "I-43m", "share_of_atoms": 0.43, "formation_energy_eV_per_atom": -0.258, "structure_is_from": "the Materials Project"}, {"formula": "C", "share_of_atoms": 0.32}, {"formula": "NH3", "space_group": "P2_13", "share_of_atoms": 0.25, "formation_energy_eV_per_atom": -0.365, "structure_is_from": "the Materials Project"}], "energy_above_that_mixture_meV_per_atom": 144}, "measured": ["Measured at 173 K: a = 5.317 Å, b = 8.265 Å, c = 12.265 Å, α = 80.30°, β = 88.46° and γ = 89.18° (Kubo and Mori, Journal of Materials Chemistry, 2005; COD 7203738). The relaxed volume is 5.4% smaller. In the measured cell, the relaxed fractional coordinates put every atom but H within 0.12 Å of its measured place, and every H within 0.54 Å. A measured place of H is often rough, above all where it was found with X-rays, which hardly see H and put it too near the atom that it is bonded to.", "Measured: volume 8.30 Å³/atom (173 K, diffraction)."], "structure": {"cell": {"a": 5.193, "b": 8.115, "c": 12.139, "alpha": 79.33, "beta": 88.1, "gamma": 89.44}, "sites": [["C", "2i", 0.0079, 0.0906, 0.2235], ["C", "2i", 0.0444, 0.6134, 0.8101], ["C", "2i", 0.0632, 0.3779, 0.4319], ["C", "2i", 0.1285, 0.2437, 0.3646], ["C", "2i", 0.1428, 0.649, 0.4886], ["C", "2i", 0.1776, 0.9212, 0.8684], ["C", "2i", 0.2065, 0.5268, 0.4193], ["C", "2i", 0.2307, 0.6249, 0.9015], ["C", "2i", 0.2924, 0.798, 0.4734], ["C", "2i", 0.351, 0.7793, 0.0411], ["C", "2i", 0.4147, 0.5638, 0.3392], ["C", "2i", 0.4521, 0.2892, 0.6746], ["C", "2i", 0.4859, 0.8299, 0.3934], ["H", "2i", 0.0008, 0.0235, 0.7124], ["H", "2i", 0.091, 0.5053, 0.7712], ["H", "2i", 0.1518, 0.4057, 0.1517], ["H", "2i", 0.1269, 0.0282, 0.9082], ["H", "2i", 0.1245, 0.1216, 0.4205], ["H", "2i", 0.207, 0.1, 0.1875], ["H", "2i", 0.2201, 0.5104, 0.9653], ["H", "2i", 0.2519, 0.8869, 0.5279], ["H", "2i", 0.3358, 0.6673, 0.1063], ["H", "2i", 0.3272, 0.2574, 0.3299], ["H", "2i", 0.2964, 0.2643, 0.7373], ["H", "2i", 0.3741, 0.9432, 0.8307], ["H", "2i", 0.3059, 0.8883, 0.0793], ["H", "2i", 0.4298, 0.6345, 0.8653], ["H", "2i", 0.4088, 0.053, 0.6185], ["H", "2i", 0.4693, 0.4728, 0.2879], ["H", "2i", 0.4471, 0.2094, 0.9913], ["N", "2i", 0.0537, 0.7651, 0.7242], ["N", "2i", 0.1705, 0.7689, 0.9538]], "relaxed_in": "r²SCAN+rVV10", "before_relaxation": {"source": "a measured one from the Crystallography Open Database", "space_group": "P-1", "cell": {"a": 5.317, "b": 8.265, "c": 12.265, "alpha": 80.3, "beta": 88.46, "gamma": 89.18}, "sites": [["C", "2i", 0.0045, 0.0945, 0.2244], ["C", "2i", 0.0416, 0.6143, 0.8091], ["C", "2i", 0.0642, 0.3809, 0.4317], ["C", "2i", 0.1307, 0.2485, 0.3631], ["C", "2i", 0.1368, 0.647, 0.4905], ["C", "2i", 0.1794, 0.9175, 0.8656], ["C", "2i", 0.202, 0.5267, 0.4212], ["C", "2i", 0.2266, 0.6265, 0.8989], ["C", "2i", 0.2817, 0.7935, 0.4772], ["C", "2i", 0.3459, 0.7808, 0.0382], ["C", "2i", 0.4072, 0.5644, 0.3431], ["C", "2i", 0.4656, 0.2926, 0.6678], ["C", "2i", 0.4711, 0.824, 0.4001], ["H", "2i", 0.0049, 0.0039, 0.72], ["H", "2i", 0.0814, 0.5182, 0.776], ["H", "2i", 0.1271, 0.3982, 0.1587], ["H", "2i", 0.1391, 0.0134, 0.899], ["H", "2i", 0.1389, 0.1431, 0.4117], ["H", "2i", 0.1743, 0.102, 0.1931], ["H", "2i", 0.2182, 0.5281, 0.9545], ["H", "2i", 0.2453, 0.8705, 0.5227], ["H", "2i", 0.2804, 0.722, 0.1071], ["H", "2i", 0.2962, 0.2704, 0.329], ["H", "2i", 0.3359, 0.2713, 0.7205], ["H", "2i", 0.3484, 0.9302, 0.8337], ["H", "2i", 0.3686, 0.8939, 0.0446], ["H", "2i", 0.3961, 0.6347, 0.8673], ["H", "2i", 0.4411, 0.078, 0.6078], ["H", "2i", 0.4545, 0.4881, 0.2984], ["H", "2i", 0.4952, 0.2664, 0.9794], ["N", "2i", 0.051, 0.7612, 0.7237], ["N", "2i", 0.1695, 0.7703, 0.9506]]}}, "notes_on_the_results": {"notes": ["DFT reaches this structure both by itself and after a learned potential has taken the relaxation's first steps. No distortion of lower symmetry was looked for, except any that an order of spins or orbitals brings, so the crystal may be unstable against one.", "Its volume ends 5% smaller than in the measured structure from which it began. The calculation leaves out thermal and zero-point expansion.", "The strongest bonds, judged by their lengths, form separate C₂₆H₃₄N₄ groups, and the shortest contact between those is H–H at 2.08 Å. Between atoms other than H it is C–C at 3.40 Å.", "No moments survive from a start with parallel spins.", "The band gap is direct, at the zone-boundary point k = (0.5, 0.5, 0). Here k is in the reciprocal axes of the conventional cell.", "In our tests on crystals of molecules, so narrow a gap in r²SCAN+rVV10 was typically 25 to 40% narrower than HSE06's, which may itself be too narrow."]}, "run_times": {"relaxation_and_ground_state": ["The learned potential PET-MAD, first guess at the structure, which DFT may not use (64 atoms): 52 s on 4 vCPUs (AMD EPYC).", "r²SCAN+rVV10 single point, 2 runs (64 atoms, spin-polarised): 15 s (16 k-points) and 17 s (24 k-points) on 16 vCPUs (AMD EPYC).", "r²SCAN+rVV10 relaxation, 4 runs (64 atoms): from 10 s (24 k-points, 2 steps) to 27 s (84 k-points, 2 steps) on 16 vCPUs (AMD EPYC), summing to 78 s.", "r²SCAN+rVV10 single point with band energies, 3 runs (64 atoms, 24 k-points): from 10 s (bands at 38 k-points) to 17 s (bands at 110 k-points) on 16 vCPUs (AMD EPYC), summing to 37 s.", "Together these used 43 vCPU-minutes."]}}